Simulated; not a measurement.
{"formula": "SrPdNpS3", "space_group": "P2_1/m", "property": "Mössbauer parameters", "of": {"nucleus": "237Np"}, "method": {"name": "r²SCAN", "program": "dft", "known_error": "In our tests its isomer shifts missed 6 measured ones by 6 mm/s on average, of a range of 92."}, "notes": ["The parameters are for atoms at rest. They are calculated with harder PAW data than usual. Velocities are for the γ ray of 59.54 keV. The coupling is eQVzz, for the ground level's tabulated quadrupole moment Q of +3886 mb (Stone, IAEA, INDC(NDS)-0833, 2021).", "The isomer shift is against NpAl₂, from the density at the nucleus by a straight line that is fitted to the measured shifts of 6 sites. So few sites, of which only one is in a metal, make the known error itself unsure. The one of Np(VI) was missed by 16 mm/s when it was left out of the fit. We haven't compared this nucleus's calculated couplings with measured ones.", "Spin–orbit coupling is left out, which can move the gradients at and beside Np. In our tests it moved some heavy elements' by next to nothing, and Bi's in Bi₂Se₃ by over half.", "The gradients are those of the magnetic state, whose order, uneven filling of the orbitals or slight distortion can give a site a gradient or an asymmetry that the structure's symmetry forbids.", "The remaining notes are on the crystal's structure and ground state.", "A partly filled 5f shell has several states in r²SCAN, and a calculation can end in one that is up to 0.1 eV per atom above the lowest, with another gap and another ranking of the magnetic orders. In our tests, r²SCAN's volumes for metals with moments on uranium, plutonium or americium ran from 6% too small to 15% too large.", "The ground state's moments on neptunium are the spins alone, without the orbital moments that spin–orbit coupling brings. The real moments on neptunium, and their order, may be quite different, and in many such metals they vanish.", "DFT can miss strong correlation in the 5f bands of neptunium, so the real states at the Fermi level may be quite different.", "r²SCAN can give a metal moments that are too large, or that the real one lacks, and can choose the wrong order."], "caution": "The crystal's structure or ground state is in some doubt; see the notes after the results.", "values": {"sites": {"Np": {"isomer_shift_mm_per_s": 10, "quadrupole_coupling_mm_per_s": null}}}, "structure": {"cell": {"a": 8.273, "b": 4.003, "c": 8.928, "beta": 106.84}, "sites": [["Sr", "2e", 0.2023, 0.25, 0.2287], ["Pd", "2e", 0.1088, 0.25, 0.5415], ["Np", "2e", 0.6892, 0.25, 0.1767], ["S", "2e", 0.0944, 0.25, 0.8596], ["S", "2e", 0.5599, 0.25, 0.8504], ["S", "2e", 0.7448, 0.25, 0.4865]], "relaxed_in": "r²SCAN", "starting_structure": "a calculated one from the Alexandria database"}, "ground_state": {"method": "r²SCAN", "program": "dft", "energy_above_hull_meV_per_atom": 68, "magnetic_order": "ferromagnetic", "kind_of_order_is_decided_in_this_method": false}, "notes_on_the_results": {"notes": ["At Np the calculation gives a quadrupole coupling eQVzz of −28.70 mm/s, from Vzz = −14.7 at 21° to its shortest bond (to S) and η = 0.41, with Vzz in 10²¹ V/m².", "No quadrupole coupling is given as a value, since the f shell may be partly filled, and this calculation can't be relied on for which of its orbitals are filled.", "No hyperfine field is given, since at Np it usually comes mostly from the 5f electrons' orbital moment, which needs spin–orbit coupling.", "The remaining notes are on the crystal's structure and ground state.", "The magnetic order is undecided, since the states that were compared may fill their orbitals differently.", "Spin–orbit coupling takes the ground state's density of states at the Fermi level from 0.34 to 0.18 per eV per atom."]}, "run_times": {"this_property": ["r²SCAN single point with electric field gradients, 2 runs (12 atoms, spin-polarised, 800 eV cutoff): 12 min (336 k-points) and 33 min (672 k-points) on 32 vCPUs (Intel Xeon)."]}}